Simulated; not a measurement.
{"formula": "ZrWO4", "space_group": "I4_1/amd", "property": "band gap", "method": {"name": "HSE06, without phonons or spin–orbit coupling", "program": "dft", "known_error": "In our one test on a magnet of a 4d or 5d metal HSE06's gap was about 2 eV wider than the measured one, and in 44 magnetic insulators of 3d metals it missed by 0.7 eV on average."}, "notes": ["Those differ slightly, which adds to the error of any difference between the runs, and can by itself fail a check.", "The least direct gap is taken within one spin.", "HSE06's band edges were sought on its k-mesh, at points where the ground state's bands lie at or near their edges, and where its own levels pointed to a narrower gap. So a place that symmetry doesn't fix is usually taken from those bands, and is only rough.", "Spin–orbit coupling, which is left out, may change this gap.", "An atomic sphere holds only a third to three quarters of a 4d or 5d ion's spin.", "Coordinates of k are in the reciprocal axes of the conventional cell.", "The remaining notes are on the crystal's structure and ground state.", "The gap in r²SCAN+U may be too narrow, but a U on Mo or W can also open a gap in a crystal that is really a metal.", "The magnetic orders were compared without spin–orbit coupling, which is strong on W, and can change which is lowest.", "r²SCAN+U can choose the wrong magnetic order, or give one to a crystal that really has none."], "caution": "Some of these results are doubtful; see the notes after them.", "values": {"band_gap_eV": 2.49, "gap_type": "between opposite spins", "valence_top_at": "near k = (0.49, 0, 0.44)", "conduction_bottom_at": "Γ", "least_direct_gap_eV": 2.96, "least_direct_gap_at": "near k = (0.01, 0, 0.74)", "band_gap_with_spin_orbit_eV": null, "sizes_of_the_largest_moments_within_atomic_spheres_μB": {"W": 1.11}}, "structure": {"origin_choice": 2, "cell": {"a": 5.026, "c": 10.055}, "sites": [["Zr", "4a", 0, 0.75, 0.125], ["W", "4b", 0, 0.25, 0.375], ["O", "16f", 0.2561, 0, 0]], "relaxed_in": "r²SCAN+U (U = 3 eV on W)", "starting_structure": "a calculated one from the Alexandria database"}, "ground_state": {"method": "r²SCAN+U", "program": "dft", "energy_above_hull_meV_per_atom": 42, "band_gap_eV": 2.74, "band_gap_with_spin_orbit_eV": 2.74, "magnetic_order": "ferromagnetic"}, "notes_on_the_results": {"notes": ["The valence top is in the majority spin, and the conduction bottom in the other.", "HSE06 can hold up moments and open a false gap in a compound of a 4d or 5d metal that is really a metal, as many ruthenates and molybdates are.", "HSE06 with spin–orbit coupling isn't set up here for magnets. The change that the coupling makes in r²SCAN+U would leave a gap of 2.49 eV, but what it does to this partly filled shell there needn't hold in HSE06.", "The remaining notes are on the crystal's structure and ground state.", "One compound that might be among its lowest competing phases, W₈O₂₁ (from the Materials Project, space group Pbam, with 116 atoms in its primitive cell), went uncalculated, so the energy above the hull may be too low."]}, "run_times": {"this_property": ["HSE06 single point with band energies (12 atoms, 75 k-points, bands at 8 k-points, spin-polarised): 31 s on 16 vCPUs (Intel Xeon).", "PBEsol+U single point, 2 runs (12 atoms, 16 k-points, spin-polarised): 4 to 6 s each on 4 vCPUs (AMD EPYC).", "PBEsol+U search for the lowest filling of the orbitals (12 atoms, 16 k-points, spin-polarised, light settings): 2 s on 4 vCPUs (AMD EPYC).", "HSE06 single point with band energies (12 atoms, 75 k-points, bands at 8 k-points, spin-polarised): 1.8 min on 16 vCPUs (AMD EPYC).", "Together these used 38 vCPU-minutes."]}}